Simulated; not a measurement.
{"series": "Knocking Al, kicked with one shared ligand, off bare Al(110), along the normal, after a modification (added Br)", "what_changes": "the coverage, and with it the site", "about": "These values are gathered from the members' own records, and the series may have further members that aren't given here. A pair of members is compared in the methods that have both. The methods disagree on it if two put it in opposite orders, each by more than any stated margin, and it's otherwise too close to tell if one is within that margin. Signs are counted likewise. A percentage is null where the mean size is within the margin. Agreement between methods doesn't show that they're right.", "quantities": [{"quantity": "the least kick that takes it off, in eV", "methods_and_checks": ["Molecular dynamics in r²SCAN in VASP, on few k-points, with each threshold found to within 3%. Where surfaces are compared, each has one site, chosen for its few bonds to the host, and beside a foreign atom if any is. It needn't be the easiest site. A group's atoms all get the same velocity, and the threshold for a recoil of just one of them could be quite different. A sample was searched again in other functionals. Three thresholds in r²SCAN were checked against electron-beam damage. A threshold's largest part is the energy to free an atom, which was checked by 24 elements' cohesive energies, without zero-point or spin–orbit terms. In r²SCAN those are a mean of 0.36 eV (6%) off, and the differences between elements 0.51 eV (25%), of which 94% have the right sign. The three thresholds meet the marks that were set beforehand, but those differences miss theirs, of 20%, so a comparison between elemental solids is rough."], "members": [{"member": "4 in the cell, or 4.4 per nm²: AlBr from atom 58, with 8 bonds to Al", "r²SCAN": 2.82}, {"member": "6 in the cell, or 6.7 per nm²: AlBr from atom 57, with 9 bonds to Al and Br", "note": "It probably has to squeeze past another atom.", "r²SCAN": 3.49}, {"member": "12 in the cell, or 13.3 per nm²: AlBr from atom 59, with 7 bonds to Al", "note": "Al₃Br₇ leaves. A weaker kick tears the group apart, so this doesn't show how strongly its leading atom is held. Its own record lists doubts.", "r²SCAN": 9.82}]}, {"quantity": "the frozen removal energy, in eV", "methods_and_checks": ["In VASP, on few k-points. The energy to take the kicked atoms far away with every atom frozen, theirs and the slab's, as single points on the r²SCAN structure. The slab and the free atoms are each neutral, and each the lowest that a few starting spins led to. The other methods start from r²SCAN's electronic states, and only rVV10 has long-range dispersion. Nothing relaxes, so it's more than a desorption energy. It can't be measured."], "members": [{"member": "4 in the cell, or 4.4 per nm²: AlBr from atom 58, with 8 bonds to Al", "r²SCAN": 2.65, "r²SCAN+rVV10": 2.96, "PBEsol": 2.76, "RPBE": 1.84}, {"member": "6 in the cell, or 6.7 per nm²: AlBr from atom 57, with 9 bonds to Al and Br", "r²SCAN": 2.89, "r²SCAN+rVV10": 3.23, "PBEsol": 3.07, "RPBE": 1.96}, {"member": "12 in the cell, or 13.3 per nm²: AlBr from atom 59, with 7 bonds to Al", "note": "Its own record lists doubts.", "r²SCAN": 4.15, "r²SCAN+rVV10": 4.57, "PBEsol": 4.17, "RPBE": 3.02}], "agreement": {"margin": 0.1, "all methods": {"on_each_member's_sign": {"agree": 3, "disagree": 0}, "on_each_pair's_order": {"agree": 3, "disagree": 0}}, "r²SCAN+rVV10 against r²SCAN": {"on_each_member's_sign": {"agree": 3, "disagree": 0}, "on_each_pair's_order": {"agree": 3, "disagree": 0}, "mean_difference": 0.357, "mean_absolute_difference_as_percent_of_the_mean_size": 11.0, "mean_absolute_difference_in_changes_between_members_as_percent_of_their_mean_size": 7.3}, "PBEsol against r²SCAN": {"on_each_member's_sign": {"agree": 3, "disagree": 0}, "on_each_pair's_order": {"agree": 3, "disagree": 0}, "mean_difference": 0.103, "mean_absolute_difference_as_percent_of_the_mean_size": 3.2, "mean_absolute_difference_in_changes_between_members_as_percent_of_their_mean_size": 10.7}, "RPBE against r²SCAN": {"on_each_member's_sign": {"agree": 3, "disagree": 0}, "on_each_pair's_order": {"agree": 3, "disagree": 0}, "mean_difference": -0.957, "mean_absolute_difference_as_percent_of_the_mean_size": 29.6, "mean_absolute_difference_in_changes_between_members_as_percent_of_their_mean_size": 21.3}}}]}